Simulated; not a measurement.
{"formula": "GdCd2", "space_group": "P6/mmm", "property": "surface energy and work function", "of": {"face": "(1 0 -1 1)", "termination": "Cd, with Gd at 0.45 Å beneath it as cut"}, "method": {"name": "r²SCAN on a slab", "program": "dft", "known_error": "In our r²SCAN tests on four faces of Fe and Ni, work functions were 0.25 to 1.0 eV too low, and Fe's mean surface energy matched measurement; other magnets' are untested."}, "notes": ["The slab was started in the crystal's magnetic order, and no other was tried at the face.", "The surface stress is rough: in our test on one face of a metal, it went from 0.8 to 1.9 N/m with the mesh and the thickness.", "The moments are sizes, for each element's outermost atoms, however deep those lie. Each is within a sphere whose radius is about 0.4 of its atom's shortest bond, so a change in that bond at the face changes the value by that alone.", "The slab is bare and stoichiometric. A learned potential (PET-OMat, with Tb for Gd) chose its cut and starting positions, from which r²SCAN relaxed it. A reconstruction may have been missed, and no other thickness was tried.", "The remaining notes are on the crystal's structure and ground state.", "r²SCAN can choose the wrong magnetic order in a metal."], "values": {"surface_energy_J_per_m2": 0.89, "work_function_eV": 3.54, "tensile_surface_stress_averaged_over_directions_N_per_m": 0.6, "outer_atoms_move_out_from_slab_middle_A": {"Cd": -0.22}, "moment_within_spheres_of_topmost_atoms_μB": {"Gd": 7.37}, "their_moment_within_spheres_in_the_crystal_μB": {"Gd": 7.36}}, "structure": {"cell": {"a": 4.962, "c": 3.464}, "sites": [["Gd", "1a", 0, 0, 0], ["Cd", "2d", "1/3", "2/3", 0.5]], "relaxed_in": "r²SCAN", "starting_structure": "a calculated one from the Materials Project", "slab": {"atoms": 12, "thickness_A": 10.8, "surface_cell": {"a": 4.96, "b": 6.05, "gamma": 65.8}}}, "ground_state": {"method": "r²SCAN", "program": "dft", "energy_above_hull_meV_per_atom": 0, "magnetic_order": "ferromagnetic"}, "notes_on_the_results": {"notes": ["The cut breaks 21.9 Gd–Cd (3.35 Å), 11.0 Cd–Cd (2.86 to 3.46 Å) and 3.7 Gd–Gd (3.46 Å) bonds per nm², for the two new faces together."]}, "run_times": {"this_property": ["The learned potential PET-OMat, first guess at the structure, which DFT may not use (3 atoms): 9 s on 4 vCPUs (AMD EPYC).", "The learned potential PET-OMat, screening and relaxations of candidate slabs, 3 runs (at most 96 atoms): from 21 s (1 face) to 95 s (11 faces) on 16 vCPUs (AMD EPYC), summing to 2.5 min.", "r²SCAN relaxation in a fixed cell, 4 runs (spin-polarised, cell with vacuum): from 21 s (12 atoms, 64 k-points, 4 steps) to 86 s (24 atoms, 40 k-points, 5 steps) on 16 vCPUs (AMD EPYC), summing to 3.0 min.", "r²SCAN single point, 4 runs (spin-polarised): from 25 s (6 atoms, 1,463 k-points) to 97 s (24 atoms, 77 k-points, cell with vacuum) on 16 vCPUs (AMD EPYC), summing to 3.6 min.", "r²SCAN single point, 4 runs (spin-polarised): from 18 s (3 atoms, 2,299 k-points) to 76 s (12 atoms, 121 k-points, cell with vacuum) on 4 vCPUs (AMD EPYC), summing to 3.8 min.", "Together these used 2.7 vCPU-hours.", "These runs were for 4 cuts of its faces together."]}}